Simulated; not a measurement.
{"formula": "Ca2RuPtN", "space_group": "P4/mmm", "property": "Mössbauer parameters", "of": {"nucleus": "99Ru"}, "method": {"name": "r²SCAN", "program": "our DFT code", "known_error": "In our tests its isomer shifts missed 11 measured ones by 0.06 mm/s on average, of a range of 1.9."}, "notes": ["The parameters are for atoms at rest. Velocities are for the γ ray of 89.4 keV. The coupling is eQVzz, for the excited level's tabulated quadrupole moment Q of +231 mb (Stone, IAEA, INDC(NDS)-0833, 2021).", "The isomer shift is against Ru metal, from the density at the nucleus by a straight line that is fitted to the measured shifts of 11 sites. Four of those are complex ions, which we calculated in salts of our own choice. We haven't compared this nucleus's calculated couplings with measured ones.", "Spin–orbit coupling is left out, which can move the gradients at and beside Pt. In our tests it moved some heavy elements' by next to nothing, and Bi's in Bi₂Se₃ by over half."], "values": {"sites": {"Ru": {"isomer_shift_mm_per_s": -0.13, "quadrupole_coupling_mm_per_s": -1.41, "Vzz_1e21_V_per_m2": -18.2, "asymmetry": 0, "Vzz_axis": "along c (towards a neighbouring N)"}}}, "structure": {"cell": {"a": 4.877, "c": 3.757}, "sites": [["Ca", "2e", 0, 0.5, 0.5], ["Ru", "1a", 0, 0, 0], ["Pt", "1c", 0.5, 0.5, 0], ["N", "1b", 0, 0, 0.5]], "relaxed_in": "r²SCAN", "starting_structure": "a calculated one from the Alexandria database"}, "ground_state": {"method": "r²SCAN", "program": "our DFT code", "energy_above_hull_meV_per_atom": 134, "magnetic_order": "none"}, "repeats": [{"of": "a Mössbauer calculation", "report": ["Mössbauer parameters of ⁹⁹Ru, by VASP in r²SCAN, for the crystal at rest and without moments. Every atom is held where it was in our DFT code's calculation of the quadrupole splitting.", "Ru: quadrupole coupling eQVzz −1.91 mm/s, from Vzz = −24.7 along c (towards a neighbouring N) and η = 0.", "Vzz is in 10²¹ V/m², and the coupling is for Q = +231 mb, which is the excited level's.", "Spin–orbit coupling is left out, which can move the gradients at and beside Pt.", "By ABINIT in r²SCAN, with every atom held where it was in our DFT code's calculation, the isomer shift of ⁹⁹Ru is −0.12 mm/s at Ru. ABINIT freezes the core electrons, so it has a straight-line calibration of its own, which misses 11 measured sites by 0.06 mm/s on average.", "ABINIT's shift is for our DFT code's structure, and comes from a line of its own, fitted to nearly the same measured crystals. The number of sites follows from the structure, which the repeat holds, so it isn't checked."]}], "notes_on_the_results": {"notes": ["By Löwdin's projections, Ru's d orbitals hold 7.14 electrons, and dxy + dx²−y² − (dxz + dyz)/2 − dz² is +1.03, with z along the axis of Vzz. These counts move charge from anions to cations, so they compare only between sites with like neighbours, and to about 0.03 electron. A positive imbalance makes Vzz more positive, but uneven p orbitals, which aren't counted, often outweigh it."]}, "run_times": {"this_property": ["Our DFT code, r²SCAN single point with electric field gradients, 2 runs (5 atoms): 25 s (1,944 k-points) and 45 s (4,320 k-points) on 4 vCPUs (Intel Xeon).", "Our DFT code, r²SCAN single point (5 atoms, 882 k-points): 19 s on 4 vCPUs (Intel Xeon).", "Together these used 5.9 vCPU-minutes."]}}